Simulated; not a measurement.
{"formula": "KFeIrP2", "space_group": "I-4m2", "property": "plasma frequency and Fermi velocity", "method": {"name": "r²SCAN", "program": "The DFT code and BoltzTraP2 26.3.1", "known_error": "In our tests on 28 metals, its plasma frequencies missed the measured ones by 13% in the median and were mostly too high, most of all in the magnets Fe and FeSn, at 1.7 and 2.6 times the measured."}, "notes": ["These are the figures of the magnetic order that is given, and can change much with that order.", "The remaining notes are on the crystal's structure and ground state.", "r²SCAN can give a metal moments that are too large, or that the real one lacks, and can choose the wrong order."], "caution": "Some of these results are doubtful; see the notes after them.", "values": {"plasma_frequency_eV": null, "rms_fermi_velocity_1e5_m_per_s": null, "resistivity_times_mean_free_path_1e-16_ohm_m2": null}, "structure": {"cell": {"a": 3.881, "c": 13.096}, "sites": [["K", "2a", 0, 0, 0], ["Fe", "2c", 0, 0.5, 0.25], ["Ir", "2d", 0, 0.5, 0.75], ["P", "4e", 0, 0, 0.3446]], "relaxed_in": "r²SCAN", "starting_structure": "a calculated one from the Alexandria database"}, "ground_state": {"method": "r²SCAN", "program": "dft", "energy_above_hull_meV_per_atom": 0, "magnetic_order": "antiferromagnetic"}, "notes_on_the_results": {"notes": ["The sums over the Fermi surface are at 300 K, without spin–orbit coupling. The plasma frequency is Drude's, unscreened. All electrons are taken to have one mean free path λ, which isn't calculated. Correlations that make electrons heavier are left out. The figures below failed a check, so they are only a guide, and aren't given as values.", "The plasma frequency is 0.81 eV in the ab plane and 0.11 along c, with a root mean square of 0.67. The root-mean-square velocity is 3.30 × 10⁵ m/s. On their own k-mesh, these sums have 0.031 states per eV and atom at the Fermi level.", "The resistivity times λ is 267 × 10⁻¹⁶ Ω m² in the ab plane and 8500 along c, with a harmonic mean of 395. A product of over 999 isn't given as a value, since it is only rough, and the k-mesh's noise can make it far too low.", "These figures aren't settled: between the two densest k-meshes that were used, the lowest, the middle and the highest plasma frequency differ by 0.00, 0.13 and 0.13 eV, and their root mean square by 16%.", "A plasma frequency under 0.2 eV may be mostly the k-mesh's noise.", "These figures fail our check of the slopes at some points, where the interpolated ones are about 10% too shallow.", "The remaining notes are on the crystal's structure and ground state.", "The ground state's bands, in r²SCAN, touch or overlap only slightly, and that functional can close a real gap."]}, "run_times": {"this_property": ["r²SCAN single point with band energies, 25 runs (10 atoms, 200 k-points, spin-polarised): from 17 s (bands at 320 k-points) to 1.8 min (bands at 840 k-points) on 16 vCPUs, summing to 23 min.", "BoltzTraP2, band interpolation and Boltzmann transport, 4 runs (10 atoms): from 5 s (10 bands, 80 irreducible k-points) to 14 s (12 bands, 1,283 irreducible k-points) on 4 vCPUs (AMD EPYC), summing to 32 s.", "BoltzTraP2, band interpolation and Boltzmann transport, 2 runs (10 atoms, 12 bands): 50 s (3,359 irreducible k-points) and 5.5 min (9,270 irreducible k-points) on 32 vCPUs (AMD EPYC).", "Together these used 9.6 vCPU-hours."]}}